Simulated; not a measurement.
{"step": "cyclo[CH2CH2CH2CHCHCH]* → chd* + H*", "abbreviations": {"chd": "1,3-cyclohexadiene, C6H8"}, "face": "β-Mo₂N(001)", "about": "Part of a network of reactions for the thermal atomic layer deposition of Mo2N on itself. The slab was cut from the crystal at rev-vdW-DF2's lattice (a = 4.244, c = 7.987 Å), and is 10.3 Å thick, with its lowest 67% of atoms held and Mo and N outermost. In rev-vdW-DF2 it had the lowest surface energy of 12 endings with the film's own formula, of 8 low-index faces that aren't polar, each in its smallest cell. In rev-vdW-DF2's tests of this slab with Cl, CO and an adatom, a finer k-mesh than the energies' moved an energy of adsorption by up to 0.03 eV (1.3%), a wider cell (where the site was the same) by 0.01 eV (0.4%), and more held layers by 0.01 eV (0.6%), where the percentages are of those energies' mean size. In rev-vdW-DF2 3.5% of the bulk crystal's phonon modes are imaginary, down to 125i cm⁻¹, so it may distort, though this slab didn't. By that functional's static energies this ending would take up more N wherever the film is stable, so a lone fragment here binds to a face that would probably be partly covered. Vibrations are taken on a rigid slab, so by the reduced mass the stretch of a bond to one of its N, other than H's, can be a quarter or more too low. The film is taken to be this form of the crystal, though it may grow in another, or be amorphous.", "method": "Plane-wave PAW DFT in our DFT code. rev-vdW-DF2 made the structures and vibrations, from starts that learned potentials proposed, and r²SCAN+rVV10, optB88-vdW and RPBE are single points on those structures. optB88-vdW is close kin to rev-vdW-DF2, so their agreement shows little, and RPBE has no dispersion, so it binds large fragments too weakly. A star marks what is adsorbed. Each fragment is alone in its cell on a clean face, where a film that grows is crowded and rough. Energies are electronic, with no zero-point energy unless they say so. The slab is Mo72N36, with its lowest 72 atoms held, in a cell of 1.08 nm² by 27.5 Å, with a dipole correction. Its k-mesh is 2×2 shifted for structures and 3×3 shifted for energies, which are extrapolated from a Gaussian smearing of 0.2 eV. Each energy had a search for lower electronic states. rev-vdW-DF2's also tested for a magnet, and the other methods have spin only where it found one. Wavenumbers are with the slab held still, so by the reduced mass the stretch of a bond to one of its atoms is too low, by up to about half where that atom is much the lighter. Reactants and products are each at their lowest found, and apart, from runs that aren't among those timed here. Atoms count as bonded within 1.22 times the sum of their covalent radii plus 0.1 Å, and hollows of different stacking aren't told apart.", "search": "The learned potential PET-MAD began 18 scans and 40 guesses with the bonds half made, and refined the lowest, which it also tried at 24 other places. Another learned potential climbed from 32 copies of the lowest tops. DFT tried 2 of the lowest paths, and a lower one may exist. Moves between sites and conformers are taken to be faster than the step. One calculator jumped between all these structures, which is the likely cause of any warning on its trajectory's energy.", "known_errors": ["Against 15 barriers of small molecules on Ru, Rh, Ir and NiAl, derived from measurements (three are those of functionals that match molecular beams, one of them RPBE), the mean absolute error was 0.41 eV (46% of the mean size) in rev-vdW-DF2, 0.50 (55%) in r²SCAN+rVV10, 0.35 (39%) in optB88-vdW and 0.16 (18%) in RPBE. On average rev-vdW-DF2 put the 7 from the gas 0.56 eV (77%) too low, the 5 splittings on the surface 0.29 eV (31%) too low and the 3 recombinations 0.28 eV (22%) too high. In rev-vdW-DF2, 29 differences between them of over 0.2 eV (0.87 on average) were 58% off, and 86% had the right sign. So rev-vdW-DF2 missed our pass mark (0.2 eV and 25%, with differences under 50% off and 85% right in sign). RPBE met it. Trends between faces are barely tested. No measured case had a halogen, a precursor or a large ligand, or was on Mo or a silicide.", "A random 162 steps were searched again on PET-MAD alone, about three times as hard and from another seed. In rev-vdW-DF2 its top was over 0.1 eV lower (about 14% of a typical barrier) in 24, and that much higher in 11. Only 10 of the lower ones were converged saddles that lead to the products, and those were at most 0.5 eV lower.", "As a test of the program alone, VASP made r²SCAN+rVV10 single points on the same structures for 1099 steps of smaller fragments without spin. Its barriers differed from our DFT code's by a mean 0.004 eV (0.6% of their mean size), and by at most 0.03."], "outcome": "The top is a saddle that was converged on DFT's forces, with a negative curvature along its mode. DFT relaxations from its two sides gave the structures before and after it. Those could stop at 0.05 eV/Å, so either may be a shelf and no true minimum.", "top_above_the_reactants_eV": {"rev-vdW-DF2": 0.4, "r²SCAN+rVV10": 0.47, "optB88-vdW": 0.41, "RPBE": 0.42, "range": "0.07 eV, 16% of their mean size (0.07 eV without RPBE)"}, "reaction_energy_eV": {"rev-vdW-DF2": -0.29, "r²SCAN+rVV10": -0.25, "optB88-vdW": -0.26, "RPBE": -0.23, "range": "0.06 eV, 23% of their mean size (0.04 eV without RPBE)", "signs": "agree"}, "rates": {"about": "By transition-state theory, at kT/h over the highest in free energy of the top and the two sides, with no tunnelling, diffusion or count of equivalent paths. Where two fragments meet, a constant is per site, and is to be multiplied by both coverages. The adsorbate's atoms vibrate harmonically on a rigid slab, with imaginary modes and those under 50 cm⁻¹ raised to that, which understates the entropy of what is loosely bound.", "°C": [200, 300, 400], "forward": {"rev-vdW-DF2_zero_point_change_to_the_top_eV": -0.14, "rev-vdW-DF2_prefactor_over_the_top_at_300_°C_per_s": "1.0e+13", "log10_rate_constant_per_s": {"rev-vdW-DF2": [10.1, 10.7, 11.1], "r²SCAN+rVV10": [9.4, 10.1, 10.6], "optB88-vdW": [10.1, 10.7, 11.1], "RPBE": [10.0, 10.6, 11.0], "range": [0.7, 0.6, 0.5], "range_without_RPBE": [0.7, 0.6, 0.5]}}, "backward": {"rev-vdW-DF2_zero_point_change_to_the_top_eV": 0.04, "rev-vdW-DF2_prefactor_over_the_top_at_300_°C_per_s": "5.6e+12", "log10_rate_constant_per_s": {"rev-vdW-DF2": [5.0, 6.3, 7.3], "r²SCAN+rVV10": [4.6, 6.0, 7.0], "optB88-vdW": [5.2, 6.5, 7.4], "RPBE": [5.5, 6.7, 7.6], "range": [0.9, 0.7, 0.6], "range_without_RPBE": [0.6, 0.5, 0.4]}}}, "in_rev-vdW-DF2": {"apart": {"cyclo[CH2CH2CH2CHCHCH]*": "C to 2 Mo (×2); H to 1 Mo (×3); C to 1 Mo (×2)", "chd*": "C to 2 Mo (×2); H to 1 Mo (×2); C to 1 Mo (×2)", "H*": "H to 4 Mo"}, "along_the_path": {"before": {"eV_against_the_top_on_the_structures_mesh": -0.31, "parting_C11–H13_Å": 1.17, "bonded": "C to 2 Mo (×2); H to 1 Mo (×3); C to 1 Mo (×2)"}, "top": {"eV_against_the_top_on_the_structures_mesh": 0.0, "parting_C11–H13_Å": 1.61, "bonded": "C to 2 Mo (×2); H to 1 Mo (×3); C to 1 Mo (×2)"}, "after": {"eV_against_the_top_on_the_structures_mesh": -0.66, "parting_C11–H13_Å": 3.05, "bonded": "C to 2 Mo (×2); H to 1 Mo (×2); C to 1 Mo (×2); H to 4 Mo"}}, "at_the_top": {"bonds_to_the_slab_Å": {"C1–Mo(s)": [2.28, 2.49], "H2–Mo(s)": [2.12], "C3–Mo(s)": [2.25], "C11–Mo(s)": [2.32], "H13–Mo(s)": [1.78], "C14–Mo(s)": [2.31, 2.39], "H15–Mo(s)": [2.06]}, "own_bonds_Å": {"C1–H2": 1.14, "C1–C3": 1.45, "C3–C5": 1.53, "C5–C8": 1.53, "C8–C11": 1.52, "C1–C14": 1.48, "C11–C14": 1.46, "C14–H15": 1.15}, "bader_charge_e": -0.95, "bader_charges_e": {"C1": -0.24, "C3": -0.2, "C5": 0.06, "C8": 0.06, "C11": -0.11, "C14": -0.26}, "work_function_eV": {"clean": 4.15, "with_it": 3.68}, "d_band_centre_of_the_bonded_atoms_when_clean_eV": -0.3, "largest_move_of_a_slab_atom_Å": 0.19, "wavenumbers_cm-1": "881i 108 126 191 237 255 317 364 422 467 513 554 603 730 760 801 862 883 913 983 994 1029 1065 1077 1125 1160 1179 1203 1207 1278 1310 1316 1336 1342 1422 1431 1695 2386 2508 2893 2903 2945 2954 3002 3035", "structure_Å": "C1 0.00 0.00 1.55; H2 0.50 1.00 1.76; C3 0.71 -1.15 2.07; H4 1.72 -0.95 2.43; C5 -0.05 -2.23 2.85; H6 0.50 -2.44 3.78; H7 -0.07 -3.18 2.29; C8 -1.49 -1.84 3.20; H9 -1.47 -1.19 4.10; H10 -2.06 -2.74 3.48; C11 -2.23 -1.05 2.14; H12 -3.23 -0.74 2.47; H13 -2.86 -2.26 1.27; C14 -1.48 0.03 1.49; H15 -1.95 1.05 1.74; Mo(s) 0.74 1.50 -0.30; Mo(s) 0.71 -1.32 -0.17; Mo(s) -2.23 -1.40 -0.16; Mo(s) -2.18 1.50 -0.25"}}, "run_times": ["a search for a fragment's poses with the learned potential PET-MAD (123 atoms): 1,034 s on 16 vCPUs (Intel Xeon).", "a search for a step's saddles with the learned potential PET-MAD (123 atoms): 1,232 s on 16 vCPUs (AMD EPYC).", "rev-vdW-DF2 search for a saddle and its ends in our DFT code, with the learned potential PET-MAD choosing the steps (123 atoms): 919 s on 16 vCPUs (AMD EPYC).", "rev-vdW-DF2 relaxation of a slab in our DFT code (108 atoms): 56 s on 16 vCPUs (AMD EPYC).", "rev-vdW-DF2 single point on a slab in our DFT code, with a search for lower electronic states, 3 runs (108 to 123 atoms): 31 to 1,487 s each on 16 vCPUs (AMD EPYC, Intel Xeon).", "r²SCAN+rVV10 single point on a slab in our DFT code, with a search for lower electronic states, 2 runs (108 to 123 atoms): 227 to 788 s each on 16 vCPUs (AMD EPYC, Intel Xeon).", "optB88-vdW single point on a slab in our DFT code, with a search for lower electronic states, 2 runs (108 to 123 atoms): 90 to 95 s each on 16 vCPUs (AMD EPYC, Intel Xeon).", "RPBE single point on a slab in our DFT code, with a search for lower electronic states, 2 runs (108 to 123 atoms): 55 to 122 s each on 16 vCPUs (AMD EPYC, Intel Xeon).", "searches for saddles and their ends with a learned potential, and not DFT (123 atoms): 16 s on one shared H100.", "rev-vdW-DF2 force constants of an adsorbate by finite differences in our DFT code, 3 runs (123 atoms): 620 to 2,261 s each on 16 vCPUs (AMD EPYC, Intel Xeon)."]}